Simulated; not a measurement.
{"formula": "Tl2PmTbSe4", "space_group": "P2/m", "property": "relaxed structure and formation energy", "method": {"name": "r²SCAN+rVV10", "program": "our DFT code"}, "notes": ["A learned potential took the relaxation's first steps, and DFT finished it. No distortion of lower symmetry was looked for, except any that an order of spins or orbitals brings, so the crystal may be unstable against one.", "The values with spin–orbit coupling rest on a further run, with no atom moved. All the others leave it out. In our tests on six compounds, our DFT code and VASP differed by 0.01 eV per atom on average in the coupling's effect on the formation energy.", "The hull is built from a list of measured and predicted phases of these elements, in the same method. Most of those were relaxed by a learned potential and then loosely by DFT, which in a few left the potential's cell as it was.", "The density takes Pm's mass number as 145.", "A label such as Tl1 counts that element's sites, in the structure's order.", "The formation energy is relative to hcp Tl, double hcp Pm, hcp Tb (taken without spin, though weak 5d moments would lower that metal by about 20 meV per atom in r²SCAN with 4f frozen) and trigonal Se.", "Our list of phases has no other structure of this formula, so none was compared.", "Pm and Tb are calculated as trivalent, with their 4f electrons held in the core, so those moments and levels are left out. Their PAW files are pslibrary's, regenerated with an added f projector that was set by agreement with VASP.", "Holding 4f in the core leaves false steps in formation energy from one lanthanide to the next. The energy above the hull mostly cancels these steps. A frozen 4f shell overstates the lanthanides' contraction. In our r²SCAN tests against measured cells, insulators' volumes were typically 2% too large with Pr or Nd and 1 to 2% too small with Dy to Tm, against 0.5% too large with Y, La or Lu.", "Promethium has no stable isotope, so this crystal is radioactive.", "The gap in r²SCAN+rVV10 is typically 20 to 30% too narrow, by our tests.", "Its values with spin–orbit coupling are our DFT code's without it, plus the changes that VASP finds in r²SCAN, since our DFT code can't add it with our PAW files that hold 4f electrons in the core."], "values": {"formation_energy_eV_per_atom": -1.599, "energy_above_hull_meV_per_atom": 2, "band_gap_eV": 1.31, "gap_is_direct": false, "least_direct_gap_eV": 1.42, "density_g_per_cm3": 7.29, "volume_Å3_per_atom": 29.3, "magnetic_order_without_4f_moments": "none", "formation_energy_with_spin_orbit_eV_per_atom": -1.565, "band_gap_with_spin_orbit_eV": 1.27, "least_direct_gap_with_spin_orbit_eV": 1.38, "dimensions_of_bonding": 3, "is_polar": false, "nearest_neighbours_Å": {"Tb–Se": 2.88, "Pm–Se": 2.93, "Tl–Se": 3.27}, "neighbours": {"Tl1": "6 Se at 3.32 Å [TlSe₆ octahedron, angles 79 to 101°]", "Tl2": "6 Se at 3.27 Å [TlSe₆ octahedron, angles 78 to 102°]", "Pm": "6 Se at 2.93 Å [PmSe₆ octahedron, angles 87 to 93°]", "Tb": "6 Se (2 at 2.88 and 4 at 2.89 Å) [TbSe₆ octahedron, angles 87 to 93°]", "Se1": "1 Tb at 2.88 Å, 2 Pm at 2.93 Å and 3 Tl (2 at 3.27 and 1 at 3.32 Å)", "Se2": "2 Tb at 2.89 Å, 1 Pm at 2.93 Å and 3 Tl (1 at 3.27 and 2 at 3.32 Å)"}, "lowest_mixture_of_other_formulas": [{"formula": "TlPmSe2", "space_group": "R-3m", "share_of_atoms": 0.5, "formation_energy_eV_per_atom": -1.593, "structure_is_by_analogy": true}, {"formula": "TlTbSe2", "space_group": "R-3m", "share_of_atoms": 0.5, "formation_energy_eV_per_atom": -1.609, "structure_is_from": "the Materials Project"}], "energy_above_that_mixture_meV_per_atom": 2}, "structure": {"cell": {"a": 7.27, "b": 4.196, "c": 8.055, "beta": 107.49}, "sites": [["Tl", "1a", 0, 0, 0], ["Tl", "1e", 0.5, 0.5, 0], ["Pm", "1f", 0, 0.5, 0.5], ["Tb", "1g", 0.5, 0, 0.5], ["Se", "2m", 0.2421, 0, 0.7107], ["Se", "2n", 0.2691, 0.5, 0.2918]], "relaxed_in": "r²SCAN+rVV10", "before_relaxation": {"source": "a calculated one from the Alexandria database", "space_group": "P2/m", "cell": {"a": 7.363, "b": 4.25, "c": 8.142, "beta": 107.53}, "sites": [["Tl", "1a", 0, 0, 0], ["Tl", "1e", 0.5, 0.5, 0], ["Pm", "1f", 0, 0.5, 0.5], ["Tb", "1g", 0.5, 0, 0.5], ["Se", "2m", 0.241, 0, 0.7084], ["Se", "2n", 0.2695, 0.5, 0.2939]]}}, "notes_on_the_results": {"notes": ["Through its 6 Se, Tl1 shares edges with 6 Tl, 4 Pm and 2 Tb, and corners with 6 Tb. Through its 6 Se, Tl2 shares edges with 6 Tl, 2 Pm and 4 Tb, and corners with 6 Pm. Through its 6 Se, Pm shares edges with 6 Tl, 2 Pm and 4 Tb, and corners with 6 Tl. Through its 6 Se, Tb shares edges with 6 Tl, 4 Pm and 2 Tb, and corners with 6 Tl.", "No moments survive from a start with parallel spins.", "The band gap is indirect, from the zone-boundary point k = (0, 0, 0.5) to the zone-boundary point k = (0.5, 0.5, −0.5). The least direct gap lies at the zone-boundary point k = (0, 0, 0.5). Here k is in the reciprocal axes of the conventional cell.", "In VASP's r²SCAN, the gap with spin–orbit coupling is 1.33 eV, against 1.37 eV without it."], "on_the_method": {"known_error": "On compounds with a large volume per atom in our tests, it missed measured formation enthalpies by 0.06 eV per atom and volumes by 1.7% on average. Its competing phases and elements may have used any of our builds. Put on one zero, their energies agreed within 0.13 meV per atom in nine of ten, but about one magnetic run in fifty ended in another state."}}, "run_times": {"relaxation_and_ground_state": ["The learned potential PET-OMat, first guess at the structure, which DFT may not use (8 atoms): 8 s on 4 vCPUs (Intel Xeon).", "Our DFT code, r²SCAN+rVV10 single point (8 atoms, 36 k-points, spin-polarised): 38 s on 4 vCPUs (Intel Xeon).", "Our DFT code, r²SCAN+rVV10 relaxation (8 atoms, 36 k-points, 6 steps): 28 s on 4 vCPUs (Intel Xeon).", "Our DFT code, r²SCAN+rVV10 relaxation (8 atoms, 168 k-points, 5 steps): 16 s on 16 vCPUs (Intel Xeon).", "Our DFT code, r²SCAN+rVV10 single point with band energies (8 atoms, 36 k-points, bands at 101 k-points): 10 s on 16 vCPUs (Intel Xeon).", "Our DFT code, r²SCAN+rVV10 single point with band energies (8 atoms, 36 k-points, bands at 67 k-points): 23 s on 4 vCPUs (Intel Xeon)."]}}